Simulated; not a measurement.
{"formula": "Ca5In2Sb6", "space_group": "Pbam", "property": "lattice thermal conductivity", "of": {"temperature_K": 600}, "method": {"name": "the phonons' Boltzmann equation with three-phonon, four-phonon and isotope scattering, and wave-like tunnelling between branches, on forces from r²SCAN+rVV10", "program": "The DFT code, phono3py 4.13 and FourPhonon 1.3, with our own scripts for the force constants", "known_error": "In our test of r²SCAN near 300 K on 7 crystals with such strongly damped phonons, it was typically a factor of 1.4 from the measured value, and mostly too low."}, "notes": ["The crystal is taken as perfectly ordered, and any mixing of its elements on one kind of site, as in a solid solution, would usually lower the conductivity, and greatly if their masses differ widely.", "The conductivity is a mean over directions, for the perfect lattice as it is at 0 K, whether or not that survives to this temperature.", "The force constants were fitted to the forces in 54 randomly displaced supercells, with Born charges found by perturbation theory with r²SCAN.", "The strongest bonds set the cubic forces' share, which says little of a loosely held atom.", "The carriers' medians are weighted by the heat that each mode carries, and that of the free path needn't be the product of the other two. These medians follow whichever modes still carry the heat, so more scattering can raise them.", "Branches are counted from the lowest at each wavevector.", "The phonons' mesh has 195 wavevectors, and a listed mode's share of the heat is that of all its equivalent wavevectors together. The modes nearest Γ also stand for the longer waves that the mesh misses, so their shares, and those of the lowest frequencies, depend on the mesh.", "Tunnelling between branches is in the conductivity, and is left out of the shares of the heat and of the medians.", "An element's sites are numbered in the order in which the structure lists them.", "Wavevectors q are in the reciprocal axes of the conventional cell.", "The values leave out spin–orbit coupling."], "caution": "Some of these results are doubtful; see the notes after them.", "structure": {"cell": {"a": 12.085, "b": 14.233, "c": 4.564}, "sites": [["Ca", "2a", 0, 0, 0], ["Ca", "4g", 0.0904, 0.2478, 0], ["Ca", "4g", 0.1772, 0.5148, 0], ["In", "4h", 0.1634, 0.7135, 0.5], ["Sb", "4g", 0.1625, 0.8295, 0], ["Sb", "4h", 0.037, 0.4044, 0.5], ["Sb", "4h", 0.1504, 0.093, 0.5]], "relaxed_in": "r²SCAN+rVV10", "starting_structure": "a calculated one from the Materials Project"}, "values": {"conductivity_W_per_m_K": 0.76, "conductivity_by_axis_W_per_m_K": {"a": 0.62, "b": 0.65, "c": 1.0}, "isotopically_pure_conductivity_W_per_m_K": 0.77, "conductivity_in_100_nm_grains_W_per_m_K": 0.67, "conductivity_by_axis_within_one_100_nm_grain_W_per_m_K": {"a": 0.53, "b": 0.58, "c": 0.89}, "frequency_below_which_heat_is_carried_in_100_nm_grains_cm-1": {"50%": 38, "90%": 96}, "percent_of_heat_by_the_lowest_three_branches_in_100_nm_grains": 50, "lattice_thermal_diffusivity_mm2_per_s": 0.56, "isochoric_heat_capacity_MJ_per_m3_K": 1.36, "heat_carriers": {"median_free_path_nm": 10, "median_speed_km_per_s": 1.8, "median_lifetime_ps": 5.2, "percent_of_heat_capacity_that_carries_half_the_heat": 0.95}, "frequency_below_which_heat_is_carried_cm-1": {"50%": 35, "90%": 90}, "percent_of_heat_by_frequency_cm-1": {"0 to 20": 12, "20 to 40": 47, "40 to 60": 20, "60 to 80": 8, "80 to 100": 6, "100 to 120": 2, "120 to 140": 1, "over 140": 4}, "percent_of_heat_by_branch": {"1": 19, "2": 18, "3": 21, "4": 5, "5": 3, "6": 3, "7 to 78": 31}, "modes_that_carry_the_most_heat": [{"branch": 3, "at": "q = (0, 0, 1/13)", "equivalent_wavevectors": 2, "frequency_cm-1": 23, "speed_km_per_s": 4.0, "lifetime_ps": 25, "percent_of_heat": 5.9}, {"branch": 3, "at": "q = (1/5, 0, 0)", "equivalent_wavevectors": 2, "frequency_cm-1": 21, "speed_km_per_s": 3.7, "lifetime_ps": 22, "percent_of_heat": 4.2}, {"branch": 1, "at": "q = (0, 1/3, 1/13)", "equivalent_wavevectors": 4, "frequency_cm-1": 20, "speed_km_per_s": 2.0, "lifetime_ps": 24, "percent_of_heat": 3.2}, {"branch": 3, "at": "q = (1/5, 0, 1/13)", "equivalent_wavevectors": 4, "frequency_cm-1": 28, "speed_km_per_s": 3.5, "lifetime_ps": 8.9, "percent_of_heat": 2.9}, {"branch": 1, "at": "q = (1/5, 1/3, 1/13)", "equivalent_wavevectors": 8, "frequency_cm-1": 23, "speed_km_per_s": 1.9, "lifetime_ps": 13, "percent_of_heat": 2.8}, {"branch": 2, "at": "q = (1/5, 0, 1/13)", "equivalent_wavevectors": 4, "frequency_cm-1": 19, "speed_km_per_s": 2.2, "lifetime_ps": 20, "percent_of_heat": 2.7}, {"branch": 2, "at": "q = (1/5, 1/3, 0)", "equivalent_wavevectors": 4, "frequency_cm-1": 22, "speed_km_per_s": 2.2, "lifetime_ps": 13, "percent_of_heat": 2.1}, {"branch": 3, "at": "q = (0, 1/3, 0)", "equivalent_wavevectors": 2, "frequency_cm-1": 29, "speed_km_per_s": 3.2, "lifetime_ps": 8.2, "percent_of_heat": 2.0}], "heat_capacity_weighted_anharmonic_linewidth_percent_of_frequency": 4.7, "cubic_forces_at_classical_thermal_displacements_percent_of_harmonic": 29, "four_phonon_percent_of_heat_carrying_phonons_scattering": 14, "tunnelling_percent_of_conductivity": 25}, "ground_state": {"method": "r²SCAN+rVV10", "program": "dft", "energy_above_hull_meV_per_atom": 0, "magnetic_order": "none"}, "notes_on_the_results": {"notes": ["The conductivity would be 13% higher without four-phonon scattering, and unchanged in the relaxation-time approximation.", "Our own correction for the longest sound waves, which phono3py's mesh samples poorly, gives 11% of the conductivity.", "The grains' walls are taken to scatter every phonon. The conductivity in grains includes 0.19 W/(m K) of tunnelling, which was calculated again with the walls' scattering added to the modes' widths. The values by axis within one grain include tunnelling.", "Tunnelling isn't calculated again for the mean values without four-phonon scattering and with one isotope of each element, but is held at 0.19 W/(m K).", "By the fitted force constants, the lowest optical mode at Γ is 35 cm⁻¹, moving the atoms mostly along c, with 71% of its kinetic energy on Sb (45% on Sb2 and 14% on Sb1), 17% on Ca and 13% on In; and the lowest mode of the waves that double the cell, at q = (1/2, 0, 0), is 23 cm⁻¹, moving the atoms mostly along c, with 66% of its kinetic energy on Sb (28% on Sb2 and 19% on Sb3), 17% on Ca and 17% on In. Under 40 cm⁻¹ the fit can be off by tens of cm⁻¹, and can hide a weak instability. A mode can be low because its atoms are heavy, so these shares needn't show which atom is held most loosely.", "At 600 K its phonons are strongly damped. Heat then also shifts their frequencies, which is left out, and can change the value by a third or more.", "A separate calculation of its harmonic spectrum, by frozen waves, found no imaginary mode at its own wavevectors.", "The remaining notes are on the crystal's structure and ground state.", "The ground state's band edges weren't searched for again with spin–orbit coupling, so its gap with that may be too wide.", "In r²SCAN+rVV10, a gap as narrow as this crystal's is often half the real one, or less."]}, "run_times": {"this_property": ["Drawing of randomly displaced supercells: 1 s on 4 vCPUs (AMD EPYC).", "r²SCAN+rVV10 single point, 58 runs: from 34 s (78 atoms, 2×2×2 k-mesh) to 3.3 min (130 atoms, 12 k-points) on 16 vCPUs, summing to 90 min.", "r²SCAN DFPT permittivity and Born charges with their ground state (26 atoms, 60 k-points, 240-point k-mesh for the density and further k-points of its own for the field's response): 5.3 min on 16 vCPUs (AMD EPYC).", "phono3py and FourPhonon, phonon Boltzmann transport with three-phonon scattering and randomly sampled four-phonon processes, after a fit of force constants to given forces (26 atoms, 195 three-phonon q-points): 15 min on 16 vCPUs (AMD EPYC).", "Together these used 29 vCPU-hours."]}}